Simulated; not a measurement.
{"step": "AlH3Cl* → AlH3* + Cl*", "face": "Mo(110)", "about": "Part of a network of reactions for the thermal atomic layer deposition of Mo on itself. The slab was cut from the crystal at rev-vdW-DF2's lattice (a = 3.149 Å), and is 6.7 Å thick, with its lowest 50% of atoms held. In rev-vdW-DF2's tests of this slab with Cl, CO and an adatom, a finer k-mesh than the energies' moved an energy of adsorption by up to 0.03 eV (1.5%), a wider cell (where the site was the same) by 0.02 eV (0.8%), and more held layers by 0.02 eV (0.9%), where the percentages are of those energies' mean size. ", "method": "Plane-wave PAW DFT in our DFT code. rev-vdW-DF2 made the structures and vibrations, from starts that learned potentials proposed, and r²SCAN+rVV10, optB88-vdW and RPBE are single points on those structures. optB88-vdW is close kin to rev-vdW-DF2, so their agreement shows little, and RPBE has no dispersion, so it binds large fragments too weakly. A star marks what is adsorbed. Each fragment is alone in its cell on a clean face, where a film that grows is crowded and rough. Energies are electronic, with no zero-point energy unless they say so. The slab is Mo64, with its lowest 32 atoms held, in a cell of 1.12 nm² by 25 Å, with a dipole correction. Its k-mesh is 2×2 shifted for structures and 3×3 for energies, which are extrapolated from a Gaussian smearing of 0.2 eV. Each energy had a search for lower electronic states. rev-vdW-DF2's also tested for a magnet, and the other methods have spin only where it found one. Wavenumbers are with the slab held still, so by the reduced mass the stretch of a bond to one of its atoms is too low, by up to about half where that atom is much the lighter. Reactants and products are each at their lowest found, and apart, from runs that aren't among those timed here. Atoms count as bonded within 1.22 times the sum of their covalent radii plus 0.1 Å, and hollows of different stacking aren't told apart.", "search": "The learned potential PET-MAD began 18 scans and 40 guesses with the bonds half made, and refined the lowest, which it also tried at 24 other places. Another learned potential climbed from 32 copies of the lowest tops. A second search began from a low pose of AlH3Cl* that DFT had relaxed, and DFT also tried pulling that apart. DFT tried 3 of the lowest paths, and a lower one may exist. Moves between sites and conformers are taken to be faster than the step. One calculator jumped between all these structures, which is the likely cause of any warning on its trajectory's energy.", "known_errors": ["Against 15 barriers of small molecules on Ru, Rh, Ir and NiAl, derived from measurements (three are those of functionals that match molecular beams, one of them RPBE), the mean absolute error was 0.41 eV (46% of the mean size) in rev-vdW-DF2, 0.50 (55%) in r²SCAN+rVV10, 0.35 (39%) in optB88-vdW and 0.16 (18%) in RPBE. On average rev-vdW-DF2 put the 7 from the gas 0.56 eV (77%) too low, the 5 splittings on the surface 0.29 eV (31%) too low and the 3 recombinations 0.28 eV (22%) too high. In rev-vdW-DF2, 29 differences between them of over 0.2 eV (0.87 on average) were 58% off, and 86% had the right sign. So rev-vdW-DF2 missed our pass mark (0.2 eV and 25%, with differences under 50% off and 85% right in sign). RPBE met it. Trends between faces are barely tested. No measured case had a halogen, a precursor or a large ligand, or was on Mo or a silicide.", "In all 26 whole reactions that were checked against tabulated enthalpies (of metal halides, carbonyls and RuO₄), all four methods put the way from the gaseous precursor to the film too far uphill, by a mean 1.6 to 1.9 eV a molecule (47% to 57% of the mean size). Their spread doesn't show this error, and how it's shared among the steps is unknown.", "A random 162 steps were searched again on PET-MAD alone, about three times as hard and from another seed. In rev-vdW-DF2 its top was over 0.1 eV lower (about 14% of a typical barrier) in 24, and that much higher in 11. Only 10 of the lower ones were converged saddles that lead to the products, and those were at most 0.5 eV lower.", "As a test of the program alone, VASP made r²SCAN+rVV10 single points on the same structures for 1099 steps of smaller fragments without spin. Its barriers differed from our DFT code's by a mean 0.004 eV (0.6% of their mean size), and by at most 0.03."], "outcome": "The top is a saddle that was converged on DFT's forces, with a negative curvature along its mode. DFT relaxations from its two sides gave the structures before and after it. Those could stop at 0.05 eV/Å, so either may be a shelf and no true minimum.", "top_above_the_reactants_eV": {"rev-vdW-DF2": 0.26, "r²SCAN+rVV10": 0.33, "optB88-vdW": 0.27, "RPBE": 0.55, "range": "0.29 eV, 82% of their mean size (0.07 eV without RPBE)"}, "reaction_energy_eV": {"rev-vdW-DF2": -0.5, "r²SCAN+rVV10": -0.49, "optB88-vdW": -0.51, "RPBE": -0.23, "range": "0.28 eV, 65% of their mean size (0.02 eV without RPBE)", "signs": "agree"}, "rates": {"about": "By transition-state theory, at kT/h over the highest in free energy of the top and the two sides, with no tunnelling, diffusion or count of equivalent paths. Where two fragments meet, a constant is per site, and is to be multiplied by both coverages. The adsorbate's atoms vibrate harmonically on a rigid slab, with imaginary modes and those under 50 cm⁻¹ raised to that, which understates the entropy of what is loosely bound.", "°C": [200, 300, 400], "forward": {"rev-vdW-DF2_zero_point_change_to_the_top_eV": -0.02, "rev-vdW-DF2_prefactor_over_the_top_at_300_°C_per_s": "1.0e+12", "log10_rate_constant_per_s": {"rev-vdW-DF2": [9.4, 9.9, 10.2], "r²SCAN+rVV10": [8.7, 9.3, 9.7], "optB88-vdW": [9.3, 9.8, 10.1], "RPBE": [6.3, 7.3, 8.0], "range": [3.1, 2.6, 2.2], "range_without_RPBE": [0.7, 0.6, 0.5]}}, "backward": {"rev-vdW-DF2_zero_point_change_to_the_top_eV": 0.0, "rev-vdW-DF2_prefactor_over_the_top_at_300_°C_per_s": "2.3e+12", "log10_rate_constant_per_s": {"rev-vdW-DF2": [4.2, 5.6, 6.6], "r²SCAN+rVV10": [3.6, 5.1, 6.2], "optB88-vdW": [4.1, 5.5, 6.5], "RPBE": [4.0, 5.5, 6.5], "range": [0.6, 0.5, 0.4], "range_without_RPBE": [0.6, 0.5, 0.4]}}}, "in_rev-vdW-DF2": {"apart": {"AlH3Cl*": "Al to 3 Mo; H to 1 Mo (×2); H to 3 Mo", "AlH3*": "Al to 3 Mo; H to 1 Mo (×2)", "Cl*": "Cl to 3 Mo"}, "along_the_path": {"before": {"eV_against_the_top_on_the_structures_mesh": -0.22, "parting_Al1–Cl2_Å": 2.26, "bonded": "Al to 4 Mo; Cl to 1 Mo; H to 1 Mo (×3)"}, "top": {"eV_against_the_top_on_the_structures_mesh": 0.0, "parting_Al1–Cl2_Å": 2.94, "bonded": "Al to 4 Mo; Cl to 1 Mo; H to 1 Mo (×3)"}, "after": {"eV_against_the_top_on_the_structures_mesh": -0.62, "parting_Al1–Cl2_Å": 4.32, "bonded": "Al to 4 Mo; Cl to 3 Mo; H to 1 Mo (×3)"}}, "at_the_top": {"bonds_to_the_slab_Å": {"Al1–Mo(s)": [2.56, 2.56, 2.72, 3.14], "Cl2–Mo(s)": [2.42], "H3–Mo(s)": [1.91], "H4–Mo(s)": [1.91], "H5–Mo(s)": [1.91]}, "own_bonds_Å": {"Al1–H3": 1.73, "Al1–H4": 1.77, "Al1–H5": 1.73}, "bader_charge_e": -0.66, "bader_charges_e": {"Al1": 1.81, "Cl2": -0.63, "H3": -0.61, "H4": -0.62, "H5": -0.61}, "work_function_eV": {"clean": 4.84, "with_it": 4.65}, "d_band_centre_of_the_bonded_atoms_when_clean_eV": -0.21, "largest_move_of_a_slab_atom_Å": 0.12, "wavenumbers_cm-1": "109i 61 139 244 251 282 473 479 569 988 1059 1079 1215 1313 1339", "structure_Å": "Al1 0.00 0.00 1.95; Cl2 -2.36 1.67 2.49; H3 0.68 1.59 1.92; H4 1.44 -1.02 2.00; H5 -1.27 -1.17 1.92; Mo(s) -2.07 1.46 0.09; Mo(s) -1.23 -1.15 0.01; Mo(s) 0.67 1.54 0.01; Mo(s) 1.63 -1.15 0.10"}}, "doubts": ["Some of these results are doubtful; see the notes after them."], "notes_on_the_results": {"doubts": ["AlH3Cl* is 0.12 eV higher in rev-vdW-DF2 in the lowest pose found with no bond past the usual limit."]}, "run_times": ["a search for a fragment's poses with the learned potential PET-MAD (69 atoms): 248 s on 16 vCPUs (Intel Xeon).", "a search for a step's saddles with the learned potential PET-MAD, 2 runs (69 atoms): 697 to 1,115 s each on 16 vCPUs (AMD EPYC, Intel Xeon).", "rev-vdW-DF2 search for a saddle and its ends in our DFT code, with the learned potential PET-MAD choosing the steps, 5 runs (69 atoms): 383 to 9,167 s each on 16 vCPUs (AMD EPYC, Intel Xeon).", "rev-vdW-DF2 relaxation of a slab in our DFT code (64 atoms): 29 s on 16 vCPUs (AMD EPYC).", "rev-vdW-DF2 single point on a slab in our DFT code, with a search for lower electronic states, 3 runs (64 to 69 atoms): 20 to 402 s each on 16 vCPUs (AMD EPYC, Intel Xeon).", "r²SCAN+rVV10 single point on a slab in our DFT code, with a search for lower electronic states, 2 runs (64 to 69 atoms): 166 to 527 s each on 16 vCPUs (AMD EPYC, Intel Xeon).", "optB88-vdW single point on a slab in our DFT code, with a search for lower electronic states, 2 runs (64 to 69 atoms): 41 to 61 s each on 16 vCPUs (AMD EPYC, Intel Xeon).", "RPBE single point on a slab in our DFT code, with a search for lower electronic states, 2 runs (64 to 69 atoms): 45 to 78 s each on 16 vCPUs (AMD EPYC, Intel Xeon).", "searches for saddles and their ends with a learned potential, and not DFT (69 atoms): 23 s on one shared H100.", "rev-vdW-DF2 force constants of an adsorbate by finite differences in our DFT code (69 atoms): 678 s on 16 vCPUs (Intel Xeon)."]}